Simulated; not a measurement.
{"series": "Exchange of H in SiH2I2 with a co-reactant, in the gas", "what_changes": "the co-reactant", "about": "These values are gathered from the members' own records, and the series may have further members that aren't given here. A pair of members is compared in the methods that have both. The methods disagree on it if two put it in opposite orders, each by more than any stated margin, and it's otherwise too close to tell if one is within that margin. Signs are counted likewise. A percentage is null where the mean size is within the margin. Agreement between methods doesn't show that they're right.", "quantities": [{"quantity": "the reaction's enthalpy at 298 K, in kJ/mol", "methods_and_checks": ["Single points, in Gaussian bases, on PBE0-D3(BJ) structures, with shared vibrational and spin–orbit terms. CCSD(T) is in a triple-zeta basis, with MP2's correction to quadruple zeta. A member may never have been made. The check that follows covers only the members that are marked as within it. On 30 measured exchange enthalpies (nearly all the mean, per ligand, of replacing all of a centre's halides, methyls or hydrides with HF or water), ωB97M-V is off by a mean of 5 kJ/mol (11%), and passes the marks that were set beforehand."], "members": [{"member": "HF, which leaves F on the centre and gives H–H", "note": "It's within the check.", "ωB97M-V": -118.6, "PBE0-D3(BJ)": -107.6, "r²SCAN-D4": -125.1, "ωB97M(2)": -117.2, "CCSD(T)": -117.8}, {"member": "NH3, which leaves NH2 on the centre and gives H–H", "note": "It's within the check.", "ωB97M-V": -51.6, "PBE0-D3(BJ)": -47.0, "r²SCAN-D4": -54.4, "ωB97M(2)": -51.0, "CCSD(T)": -51.6}, {"member": "H2O, which leaves OH on the centre and gives H–H", "note": "It's within the check.", "ωB97M-V": -89.0, "PBE0-D3(BJ)": -81.4, "r²SCAN-D4": -94.8, "ωB97M(2)": -88.4, "CCSD(T)": -88.8}], "agreement": {"margin": 4.0, "all methods": {"on_each_member's_sign": {"agree": 3, "disagree": 0}, "on_each_pair's_order": {"agree": 3, "disagree": 0}}, "PBE0-D3(BJ) against ωB97M-V": {"on_each_member's_sign": {"agree": 3, "disagree": 0}, "on_each_pair's_order": {"agree": 3, "disagree": 0}, "mean_difference": 7.73, "mean_absolute_difference_as_percent_of_the_mean_size": 9.0, "mean_absolute_difference_in_changes_between_members_as_percent_of_their_mean_size": 9.6}, "r²SCAN-D4 against ωB97M-V": {"on_each_member's_sign": {"agree": 3, "disagree": 0}, "on_each_pair's_order": {"agree": 3, "disagree": 0}, "mean_difference": -5.03, "mean_absolute_difference_as_percent_of_the_mean_size": 5.8, "mean_absolute_difference_in_changes_between_members_as_percent_of_their_mean_size": 5.5}, "ωB97M(2) against ωB97M-V": {"on_each_member's_sign": {"agree": 3, "disagree": 0}, "on_each_pair's_order": {"agree": 3, "disagree": 0}, "mean_difference": 0.867, "mean_absolute_difference_as_percent_of_the_mean_size": 1.0, "mean_absolute_difference_in_changes_between_members_as_percent_of_their_mean_size": 1.2}, "CCSD(T) against ωB97M-V": {"on_each_member's_sign": {"agree": 3, "disagree": 0}, "on_each_pair's_order": {"agree": 3, "disagree": 0}, "mean_difference": 0.333, "mean_absolute_difference_as_percent_of_the_mean_size": 0.4, "mean_absolute_difference_in_changes_between_members_as_percent_of_their_mean_size": 1.2}}}, {"quantity": "the saddle point's enthalpy over the separate reactants at 298 K, in kJ/mol", "methods_and_checks": ["Single points, in Gaussian bases, on PBE0-D3(BJ) structures, with shared vibrational and spin–orbit terms. CCSD(T) is in a triple-zeta basis, with MP2's correction to quadruple zeta. A member may never have been made. The check that follows covers only the members that are marked as within it. A check on 9 measured activation energies (of β-hydride elimination from alkyls of B, Al and Ga, and of the decay of SiH4, Si2H6 and GeH4) missed its marks, as only 5 gave a saddle in PBE0. With ωB97M-V added for such saddles, 9 of the same cases give one, and ωB97M-V is off by a mean of 10 kJ/mol (6.3%), and most on Si2H6, whose saddle lies under its products. Its changes between like molecules are 83% off, and too few are clear for a verdict. Any complex of the two reactants isn't calculated here. Where a Lewis acid meets a base such as NH3 or H2O, the barrier from their complex can be higher by 100 kJ/mol or more."], "members": [{"member": "HF, which leaves F on the centre and gives H–H", "ωB97M-V": 128.4, "PBE0-D3(BJ)": 122.0, "r²SCAN-D4": 110.4, "ωB97M(2)": 135.7, "CCSD(T)": 140.6}, {"member": "NH3, which leaves NH2 on the centre and gives H–H", "ωB97M-V": 144.6, "PBE0-D3(BJ)": 128.1, "r²SCAN-D4": 127.0, "ωB97M(2)": 150.3, "CCSD(T)": 151.9}, {"member": "H2O, which leaves OH on the centre and gives H–H", "ωB97M-V": 134.5, "PBE0-D3(BJ)": 125.0, "r²SCAN-D4": 119.1, "ωB97M(2)": 141.1, "CCSD(T)": 143.8}], "agreement": {"margin": 4.0, "all methods": {"on_each_member's_sign": {"agree": 3, "disagree": 0}, "on_each_pair's_order": {"agree": 1, "disagree": 0, "too_close_to_tell": 2}}, "PBE0-D3(BJ) against ωB97M-V": {"on_each_member's_sign": {"agree": 3, "disagree": 0}, "on_each_pair's_order": {"agree": 1, "disagree": 0, "too_close_to_tell": 2}, "mean_difference": -10.8, "mean_absolute_difference_as_percent_of_the_mean_size": 8.0, "mean_absolute_difference_in_changes_between_members_as_percent_of_their_mean_size": 62.3}, "r²SCAN-D4 against ωB97M-V": {"on_each_member's_sign": {"agree": 3, "disagree": 0}, "on_each_pair's_order": {"agree": 3, "disagree": 0}, "mean_difference": -17.0, "mean_absolute_difference_as_percent_of_the_mean_size": 12.5, "mean_absolute_difference_in_changes_between_members_as_percent_of_their_mean_size": 16.0}, "ωB97M(2) against ωB97M-V": {"on_each_member's_sign": {"agree": 3, "disagree": 0}, "on_each_pair's_order": {"agree": 3, "disagree": 0}, "mean_difference": 6.53, "mean_absolute_difference_as_percent_of_the_mean_size": 4.8, "mean_absolute_difference_in_changes_between_members_as_percent_of_their_mean_size": 9.9}, "CCSD(T) against ωB97M-V": {"on_each_member's_sign": {"agree": 3, "disagree": 0}, "on_each_pair's_order": {"agree": 2, "disagree": 0, "too_close_to_tell": 1}, "mean_difference": 9.6, "mean_absolute_difference_as_percent_of_the_mean_size": 7.1, "mean_absolute_difference_in_changes_between_members_as_percent_of_their_mean_size": 30.2}}}]}